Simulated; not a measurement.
{"formula": "TlHgInF2", "space_group": "P2_1/m", "property": "refractive index and optical absorption", "method": {"name": "r²SCAN+rVV10 by independent particles, moved to HSE06's gap, without excitons, local fields, phonons or spin–orbit coupling", "program": "dft", "known_error": "In our tests on 54 crystals with direct gaps over 1.2 eV, it missed the refractive index measured below the gap by 3% on average, while Abbe numbers were about a quarter too high, and absorption near the edge was often only half the measured."}, "notes": ["If p, d or f levels of Tl and Hg form a band edge, spin–orbit coupling mixes them, which can brighten a weak or forbidden transition, though not one that parity forbids, and can shrink the spread between polarisations.", "In our tests on five halides of Tl or Pb, HSE06's gap with the coupling was 0.4 to 1.0 eV narrower than the measured one.", "Coordinates of k are in the reciprocal axes of the conventional cell."], "caution": "Some of these results are doubtful; see the notes after them.", "values": {"refractive_index_at_long_wavelengths": 3.06, "electronic_permittivity": 9.38, "refractive_index_at_589_nm": 3.72, "refractive_index_at_589_nm_by_polarisation": {"nearly perpendicular to the bc plane": 2.9, "along b": 4.02, "at 6° from c": 4.17}, "birefringence_at_long_wavelengths": 0.858, "birefringence_at_589_nm": 1.27, "abbe_number": null, "onset_of_direct_absorption_at_1_per_μm_eV": 0.86, "onset_above_band_gap_eV": 0.68, "onset_of_direct_absorption_at_10_per_μm_eV": 1.76, "direct_absorption_at_589_nm_per_μm": 18, "efficiency_of_an_ideal_solar_cell_0.5_μm_thick_by_direct_absorption_percent": 0.6}, "structure": {"cell": {"a": 7.23, "b": 3.656, "c": 8.762, "beta": 106.65}, "sites": [["Tl", "2e", 0.2172, 0.25, 0.43], ["Hg", "2e", 0.556, 0.25, 0.7856], ["In", "2e", 0.1955, 0.25, 0.9223], ["F", "2e", 0.0458, 0.25, 0.6618], ["F", "2e", 1.0055, 0.25, 0.1109]], "relaxed_in": "r²SCAN+rVV10", "starting_structure": "a calculated one from the Alexandria database"}, "ground_state": {"method": "r²SCAN+rVV10", "program": "dft", "energy_above_hull_meV_per_atom": 91, "magnetic_order": "none"}, "notes_on_the_results": {"notes": ["Every transition is moved up by 0.16 eV, which makes the least direct gap 0.78 eV, as in HSE06. The band gap in HSE06 is 0.18 eV, and without phonons nothing is absorbed between the two.", "The transition across r²SCAN+rVV10's least direct gap, at the zone-boundary point k = (0.5, 0, 0), is forbidden or nearly so: its Kane energy 2|p|²/m is under 0.01 eV. The first transition at that point whose mean Kane energy is 1 eV or more lies 1.99 eV higher.", "Some polarisation reaches 1 per μm at 0.81 eV, and at 1.60 eV all of them do, a spread of 0.79 eV. The first polarisation lies at 4° from c and the last at 31° from a, 71° apart.", "Up to 8 eV, the mean ε₂, smoothed by 0.1 eV, has peaks of 15 at 2.9 eV and 8.3 at 4.1 eV.", "Light of 589 nm lies above the direct gap, so the index there is the real part of a complex one, which we haven't tested and which can change fast with the wavelength. The mean index doesn't rise from 656 nm to 486, where it is 3.67 and 3.65, so it has no Abbe number.", "Sunlight (AM1.5G) offers 69.0 mA/cm² above the band gap of 0.18 eV, of which a film 500 nm thick on a mirror, with no reflection at its front, absorbs 50.6 by direct transitions. With only the radiative loss of a perfect absorber with that gap, a film's efficiency would be 0.6%. With so indirect a gap a real film also absorbs with a phonon's help, as silicon does, and could be far more efficient.", "Where absorption is strong near so narrow a direct gap, a small error in that gap changes the index greatly, even at long wavelengths. So the index, the permittivity and any birefringence may be far off.", "Spin–orbit coupling, which is left out, narrows the least direct gap by 0.05 eV, and may move the onsets by as much. A solar cell's efficiency could be far from this one.", "The onsets share the error of HSE06's gap. In our tests on 27 semiconductors to which it gave under 1 eV, HSE06 missed the measured gap by 0.2 eV on average.", "The remaining notes are on the crystal's structure and ground state.", "In r²SCAN+rVV10, a gap as narrow as this crystal's is often half the real one, or less."]}, "run_times": {"this_property": ["HSE06 single point with band energies, 3 runs (10 atoms, 72 k-points): from 30 s (bands at 4 k-points) to 58 s (bands at 9 k-points) on 16 vCPUs (Intel Xeon), summing to 2.3 min.", "r²SCAN+rVV10 single point with independent-particle optics (10 atoms, 150 k-points, 75-point k-mesh for the optics, 102 bands, k·p interpolation between the k-points): 89 s on 4 vCPUs (Intel Xeon).", "r²SCAN+rVV10 single point with independent-particle optics (10 atoms, 150 k-points, 1 k-point for the optics, 15 empty bands): 47 s on 4 vCPUs (Intel Xeon).", "Together these used 45 vCPU-minutes."]}}